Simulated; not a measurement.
{"formula": "InAlTe3", "space_group": "Cc", "property": "point defect", "of": {"defect": "In on Al's site"}, "method": {"name": "DD-RSH-CAM supercell at one k-point, with the atoms held where r²SCAN+rVV10 left them after a search in PBEsol, and corrected for its size", "program": "VASP 6.6.1, with our DFT code for the band gap and the permittivities, and pydefect 0.10.1 for the correction"}, "notes": ["Charges from +2 to −2 were calculated, in a supercell of 50 atoms whose images lie 11.8 Å apart. There, at one mean-value k-point, away from Γ, VASP relaxed 16 defect structures with PBEsol, and then, with r²SCAN+rVV10, the best at each charge that the defect held. A relaxation stops, often at its first step in the second functional, once it is predicted to gain under 4 meV more in the first or 8 meV in the second, and that gain is counted. One that runs out of steps may have up to 50 meV left. The size correction (after Kumagai and Oba) uses a static permittivity of 10.4 to 13.3 by axis.", "An electron that might trap itself beside it wasn't sought. Only the nearest neighbours are listed, so longer bonds may be left out.", "The remaining notes are on the crystal's structure and ground state.", "The gap in r²SCAN+rVV10 is typically 20 to 30% too narrow, by our tests.", "With spin–orbit coupling a gap in r²SCAN+rVV10 is usually too narrow, so it needn't be nearer the real one than the gap without."], "values": {"host_band_gap_eV": 1.83, "stable_charges": [0], "transition_levels": []}, "structure": {"cell": {"a": 7.405, "b": 13.027, "c": 7.349, "beta": 106.73}, "sites": [["In", "4a", 0, 0.2481, 0], ["Al", "4a", 0.0296, 0.4167, 0.5079], ["Te", "4a", 0.3629, 0.0712, 0.6335], ["Te", "4a", 0.3873, 0.4259, 0.6466], ["Te", "4a", 0.4001, 0.2603, 0.0996]], "relaxed_in": "r²SCAN+rVV10", "starting_structure": "a calculated one, made by putting other elements into a structure from the Materials Project or the Crystallography Open Database and relaxing it with the learned potential PET-OMat"}, "ground_state": {"method": "r²SCAN+rVV10", "program": "our DFT code", "energy_above_hull_meV_per_atom": 0, "magnetic_order": "none"}, "notes_on_the_results": {"notes": ["VASP then ran DD-RSH-CAM on one of the defect's structures and on the perfect cell, with the atoms held. Those are the states that were stable in r²SCAN or might become so, and the hybrid hasn't tested any other charge. The valence-band top is the perfect cell's highest level, moved by r²SCAN's step from its k-point to the true top, and the gap of 1.8 eV is DD-RSH-CAM's by our DFT code. These values leave out spin–orbit coupling, which narrows the ground state's gap by 0.14 eV. DD-RSH-CAM's share of exact exchange falls from 100% at short range to 12% at long range, which is the inverse of the crystal's electronic permittivity, and is half way between at 0.4 Å.", "The defect is neutral at every Fermi level, with no level found in the gap. No positive state was found to be stable in the gap. No negative state was found to be stable in the gap.", "Counting from the valence-band top, the study from r²SCAN+rVV10's energies, in HSE06's gap of 1.6 eV, has no level in the gap.", "At a charge of 0, it has 4 Te at 2.72 to 2.84 Å, where Al had 4 Te at 2.55 to 2.68 Å."], "on_the_method": {"known_error": "This sort of defect wasn't checked systematically, but donors' levels deeper than 0.1 eV were 0.4 eV from measured ones on average, and anion vacancies' 0.2 eV."}}, "run_times": {"this_property": ["Our DFT code, r²SCAN DFPT permittivity and Born charges with their ground state (10 atoms, 45 k-points, 5×5×5 k-mesh for the density and further k-points of its own for the field's response): 5.2 min on 4 vCPUs (Intel Xeon 6975P-C).", "Our DFT code, RPA@r²SCAN dielectric matrix at one q-point with its ground state (10 atoms, 3 k-points, 1,416 empty bands, 150 eV screening cutoff): 59 s on 16 vCPUs (AMD EPYC).", "Our DFT code, DD-RSH-CAM single point (10 atoms, 45 k-points): 2.6 min on 16 vCPUs (Intel Xeon).", "Our DFT code, DD-RSH-CAM's screened stand-in single point with band energies (10 atoms, 45 k-points, bands at 4 k-points): 4.0 min on 16 vCPUs (AMD EPYC).", "Our DFT code, r²SCAN single point, 2 runs (10 atoms): 8 s (3×3×3 k-mesh) and 29 s (5×5×5 k-mesh) on 4 vCPUs (Intel Xeon 6975P-C).", "Our DFT code, r²SCAN single point with band energies, 2 runs (10 atoms, 3×3×3 k-mesh): 10 s (bands at 26 k-points) and 93 s (bands at 79 k-points) on 4 vCPUs (AMD EPYC).", "Our DFT code, r²SCAN single point with band energies (10 atoms, 3×3×3 k-mesh, bands at 17 k-points): 6 s on 16 vCPUs (Intel Xeon).", "Our DFT code, HSE06 single point with band energies (10 atoms, 45 k-points, bands at 4 k-points): 2.6 min on 16 vCPUs (AMD EPYC).", "Our DFT code, r²SCAN single point with band energies (10 atoms, 4×4×4 k-mesh, bands at 4 k-points): 19 s on 4 vCPUs (AMD EPYC).", "Our DFT code, r²SCAN DFPT Γ-point phonons, permittivity and Born charges with their ground state (10 atoms, 45 k-points, 5×5×5 k-mesh for the density and further k-points of its own for the field's response): 2.6 min on 16 vCPUs (AMD EPYC).", "pydefect, finite-size charge corrections, 14 runs: 2 to 3 s each on 4 vCPUs (AMD EPYC), summing to 41 s.", "Its runs, timed or not, include those on the perfect crystal, and the semilocal search for the defect's structures."]}}